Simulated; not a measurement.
{"formula": "Ga5P3Te3", "space_group": "Pmm2", "property": "vacancy", "of": {"defect": "P vacancy", "charge": 0}, "method": {"name": "r²SCAN+rVV10 supercell, relaxed in a fixed cell", "program": "dft", "known_error": "In 25 pure metals the vacancy's energy was 0.3 eV from the measured one on average and up to 1.1 eV off; no alloy or metallic compound was checked, and of magnetic compounds only two oxides, whose O vacancies were 0.3 and 0.9 eV too high."}, "notes": ["An element's sites are numbered in the order in which the structure lists them.", "The values leave out spin–orbit coupling."], "caution": "The crystal's structure or ground state is in some doubt; see the notes after the results.", "structure": {"cell": {"a": 3.973, "b": 12.002, "c": 5.649}, "sites": [["Ga", "1a", 0, 0, 0], ["Ga", "2g", 0, 0.324, 0.0392], ["Ga", "2h", 0.5, 0.1524, 0.4984], ["P", "1c", 0.5, 0, 0.7608], ["P", "2g", 0, 0.1561, 0.2604], ["Te", "1b", 0, 0.5, 0.2984], ["Te", "2h", 0.5, 0.3396, 0.7377]], "relaxed_in": "r²SCAN+rVV10", "starting_structure": "a calculated one, made by putting other elements into a structure from the Materials Project or the Crystallography Open Database and relaxing it with the learned potential PET-OMat"}, "values": {"formation_energy_with_its_atom_put_in_its_element_eV": null, "element_as": null, "change_of_net_moment_muB": null}, "ground_state": {"method": "r²SCAN+rVV10", "program": "dft", "energy_above_hull_meV_per_atom": 39, "magnetic_order": "none"}, "notes_on_the_results": {"notes": ["Its energy isn't settled. Of the 39 atoms over 5.5 Å away, it moves 2 by more than the 0.5 Å that is allowed. The largest such move is Te's 0.65 Å, so the supercell may be too small for it, or the crystal unstable. It seems to shift the Fermi level of so small a supercell, which can make its energy far too high. In a supercell of 66 atoms that repeats every 11.3 Å, the calculation gave 2.59 eV for the vacancy on P2, against black P (space group Cmce; measured enthalpies usually start from red P or else from white P, which lies higher). A lone vacancy's energy in this crystal may be very different, so nothing here counts as a value. A learned potential (PET-OMat) gave DFT its first guess.", "The remaining notes are on the crystal's structure and ground state.", "The ground state's bands, in r²SCAN+rVV10, touch or overlap only slightly, and that functional can close a real gap."]}, "run_times": {"this_property": ["The learned potential PET-OMat, relaxations of a supercell with a vacancy (65 atoms, 2 defect positions): 61 s on 16 vCPUs (AMD EPYC).", "r²SCAN+rVV10 relaxation in a fixed cell, 6 runs (3×3×3 k-mesh): from 73 s (65 atoms, 5 steps) to 5.3 min (65 atoms, 8 steps) on 16 vCPUs, summing to 18 min.", "r²SCAN+rVV10 single point, 4 runs: from 19 s (11 atoms, 576 k-points) to 4.2 min (65 atoms, 96 k-points) on 16 vCPUs (Intel Xeon), summing to 7.0 min.", "r²SCAN+rVV10 single point (11 atoms, 162 k-points): 19 s on 4 vCPUs (AMD EPYC).", "Together these used 6.9 vCPU-hours.", "Its runs, timed or not, include those on the perfect crystal, but not any shared ones behind its element's energy."]}}